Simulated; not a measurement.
{"formula": "SrAlIO6", "space_group": "P-31c", "property": "relaxed structure and formation energy", "method": {"name": "r²SCAN", "program": "dft", "known_error": "On oxides and halides in our tests, it missed measured formation enthalpies by 0.07 eV per atom and volumes by 1% on average. Its competing phases and elements may have used any of our builds. Put on one zero, their energies agreed within 0.13 meV per atom in nine of ten, but about one magnetic run in fifty ended in another state."}, "notes": ["A learned potential took the relaxation's first steps, and DFT finished it. No distortion of lower symmetry was looked for, except any that an order of spins or orbitals brings, so the crystal may be unstable against one.", "The values with spin–orbit coupling rest on a further run, with no atom moved. All the others leave it out.", "The hull is built from a list of measured and predicted phases of these elements, in the same method. Most of those were relaxed by a learned potential and then loosely by DFT, which in a few left the potential's cell as it was.", "Our list of phases has no other structure of this formula, so none was compared.", "The gap in r²SCAN is typically 20 to 30% too narrow, by our tests."], "values": {"formation_energy_eV_per_atom": -1.96, "energy_above_hull_meV_per_atom": 0, "cohesive_energy_eV_per_atom": 4.59, "band_gap_eV": 3.77, "gap_is_direct": false, "least_direct_gap_eV": 3.84, "density_g_per_cm3": 4.71, "volume_Å3_per_atom": 13.23, "magnetic_order": "none", "formation_energy_with_spin_orbit_eV_per_atom": -1.95, "band_gap_with_spin_orbit_eV": 3.78, "least_direct_gap_with_spin_orbit_eV": 3.84, "dimensions_of_bonding": 3, "is_polar": false, "nearest_neighbours_Å": {"I–O": 1.88, "Al–O": 1.91, "Sr–O": 2.53}, "neighbours": {"Sr": "6 O at 2.53 Å [SrO₆ octahedron, angles 82 to 98°]", "Al": "6 O at 1.91 Å [AlO₆ octahedron, angles 79 to 98°]", "I": "6 O at 1.88 Å [IO₆ octahedron, angles 81 to 98°]", "O": "1 I at 1.88 Å, 1 Al at 1.91 Å (I–O–Al 100°) and 1 Sr at 2.53 Å"}, "shortest_distances_of_other_pairs_Å": {"Sr–Al": 3.98}, "lowest_mixture_of_other_formulas": [{"formula": "Sr(IO3)2", "space_group": "P-1", "share_of_atoms": 0.375, "formation_energy_eV_per_atom": -1.135}, {"formula": "Al2O3", "space_group": "R-3c", "share_of_atoms": 0.278, "formation_energy_eV_per_atom": -3.308, "structure_is_from": "the Materials Project"}, {"formula": "Sr5I2O12", "space_group": "Pnma", "share_of_atoms": 0.264, "formation_energy_eV_per_atom": -2.079, "structure_is_by_analogy": true}, {"formula": "O2", "space_group": "C2/m", "share_of_atoms": 0.083, "formation_energy_eV_per_atom": -0.028, "structure_is_from": "the Materials Project"}], "energy_above_that_mixture_meV_per_atom": -64}, "structure": {"cell": {"a": 5.035, "c": 10.849}, "sites": [["Sr", "2b", 0, 0, 0], ["Al", "2c", "1/3", "2/3", 0.25], ["I", "2d", "2/3", "1/3", 0.25], ["O", "12i", 0.0043, 0.3825, 0.6523]], "relaxed_in": "r²SCAN", "before_relaxation": {"source": "a calculated one from the Alexandria database", "space_group": "P-31c", "cell": {"a": 5.093, "c": 10.938}, "sites": [["Sr", "2b", 0, 0, 0], ["Al", "2c", "1/3", "2/3", 0.25], ["I", "2d", "2/3", "1/3", 0.25], ["O", "12i", 0.0033, 0.3828, 0.6517]]}}, "notes_on_the_results": {"notes": ["Through its 6 O, Sr shares corners with 6 Al and 6 I. Through its 6 O, Al shares edges with 3 I, and corners with 6 Sr. Through its 6 O, I shares edges with 3 Al, and corners with 6 Sr.", "The formation energy is relative to fcc Sr (ferromagnetic in r²SCAN, unlike the real metal; the moments lower that metal by about 8 meV per Sr atom), fcc Al, solid I₂ and O₂ molecules.", "The relaxed crystal is itself among the listed phases, one from Alexandria.", "No moments survive from a start with parallel spins.", "The band gap is indirect, from a point near k = (0.21, 0.19, 0.36) to Γ. The least direct gap lies at Γ. Here k is in the reciprocal axes of the conventional cell."]}, "run_times": {"relaxation_and_ground_state": ["The learned potential PET-MAD, first guess at the structure, which DFT may not use (18 atoms): 11 s on 4 vCPUs (Intel Xeon).", "r²SCAN single point, 3 runs (18 atoms): from 10 s (32 k-points) to 26 s (256 k-points) on 4 vCPUs (Intel Xeon 6975P-C), summing to 49 s.", "r²SCAN relaxation (18 atoms, 48 k-points, 6 steps): 7 s on 4 vCPUs (AMD EPYC 9R45).", "r²SCAN single point with band energies, 3 runs (18 atoms, 48 k-points): from 6 s (bands at 35 k-points) to 13 s (bands at 24 k-points) on 4 vCPUs, summing to 31 s.", "r²SCAN+SOC single point with band energies (18 atoms, 32 k-points, bands at 9 k-points): 36 s on 4 vCPUs (Intel Xeon Platinum 8488C).", "Together these used 8.9 vCPU-minutes."]}}